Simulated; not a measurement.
{"material": "amorphous SiO₂/largely crystalline HfO₂ with an oxide layer of 50% Nb and 50% Sn", "family": "dipole layers between amorphous silica and largely crystalline hafnia", "design": {"dopant": "Sn", "codopant": "Nb", "share": 50}, "added_cations_1e14_per_cm2": {"Nb": 3.63, "Sn": 3.63}, "method": "Learned potentials made this structure. NEP89 quenched the two films, and PET-MAD relaxed them, and then, with every mass set to 25 u, melted the middle of the stack at 5000 K, held it at 3200 K for 4.5 ps, cooled it to 1400 K in 9 ps and then to 100 K, and relaxed it. r²SCAN at 500 eV (PAW, Γ point, dipole correction) then relaxed it for up to 12 steps, towards 0.12 eV/Å. Atoms tagged 0 stayed where the potentials put them, and those tagged 2 moved as one body. The undoped stacks' and crystalline oxides' values were calculated beforehand in the DFT code, with the same PAW files. A threshold shift is the vacuum step of a blank, which is the same stack with a layer of HfO₂, less this stack's.", "check_against_measurements": "This method missed its check: for six elements, differences between mean shifts were 0.32 V off, where 0.25 was allowed and predicting no change gives 0.44. That supports a large change's direction, and not its size. The other quantities are unchecked. No measured shift was compared for Nb. No measured shift was compared for Sn.", "limits": "There is no silicon channel, gate metal or fixed charge, and the layer was put at the interface by hand. The potentials have no explicit long-range electrostatics. PET-MAD's energies favour large dipoles more than r²SCAN's do, so it probably exaggerates differences between layers. The slab's free faces can set its gap. The melt's height is fixed by an assumed volume for each oxide, which the added thickness mostly repeats.", "note": "This is one small glass. Its step scatters from glass to glass by 0.6 to 1.2 V, depending on the layer, so only the mean of many is a prediction. A state's shares are as the DFT code divides it among the atoms, and another division would give other shares.", "zero_of_the_shifts": "The blank only adds HfO₂ to HfO₂, which should shift nothing, yet its vacuum step lies 0.26 ± 0.05 V from that of the stack with no layer, for an unknown cause. So the zero of these shifts is unsure by about that much, and those from the blank were mostly more negative than the measured ones. This layer's mean shift is negative from the blank and positive from the stack with no layer, so the calculation doesn't show which way it moves a threshold.", "threshold_shift_of_all_cells_V": {"mean": -0.095, "standard_error": 0.073, "cells": 119, "mean_from_the_stack_with_no_layer": 0.182}, "r2SCAN": {"vacuum_step_hafnia_less_silica_eV": -0.596, "slab_gap_eV": 2.63, "highest_filled_state_shares": {"O": 0.94, "Si": 0.0, "Hf": 0.02, "Nb": 0.02, "Sn": 0.01}, "lowest_empty_state_shares": {"O": 0.54, "Si": 0.05, "Hf": 0.03, "Nb": 0.01, "Sn": 0.38}, "threshold_shift_V": -0.997, "largest_force_left_eV_per_angstrom": 0.615, "dopants": {"Nb": {"effective_coordination_number": 4.61, "oxygen_bond_angstrom": 1.925, "share_of_its_oxygens_on_Si": 0.1, "share_of_its_oxygens_on_Hf": 0.75}, "Sn": {"effective_coordination_number": 5.06, "oxygen_bond_angstrom": 2.019, "share_of_its_oxygens_on_Si": 0.3, "share_of_its_oxygens_on_Hf": 0.55}}, "Si_O_Si_bridges": 43, "oxygens_on_one_Si": 10, "O_O_bonds": 0}, "structure_from_the_learned_potentials": {"cell_angstrom": [10.5, 10.5, 29.0], "elements": "O O O Si O Si O Si O O O Si Si O Si O Si O O Si O O O Si Si O O O Si Si O Si O Si O Si O Si O Si O O Si O Si O O O O Si O O O O O O O O O O Si O Si O Si O O O O O Si O O O O O Hf O Hf Hf Hf Hf O O O O Hf O O Hf O O Hf O O Hf O O Hf O O O Hf O O O O Hf O Hf Hf O O O Hf O Hf O Hf O Hf O O Hf O O O O O O O O O O Hf Hf O Hf O Hf O O Hf O O Nb Nb O O O O O Nb O O O O Sn O O O O O O Nb Sn O Sn Sn O", "tags": "00010110010111000001011011011100011010101001101101001010110000110101000111112111221121212222221222112111212122122211121211122221211211212212211211111111111111111111111111", "positions_angstrom": [[5.747, 2.725, 7.374], [1.735, 3.892, 5.406], [0.318, 4.396, 7.552], [6.446, 2.882, 8.814], [6.294, 5.914, 7.234], [4.957, 3.422, 11.343], [1.37, 3.856, 10.003], [0.259, 4.372, 5.925], [9.318, 0.576, 5.144], [7.841, 5.577, 11.793], [5.131, 6.697, 5.138], [2.724, 8.962, 14.577], [0.628, 4.962, 9.073], [7.95, 3.138, 14.257], [8.843, 1.992, 5.804], [10.344, 5.91, 5.522], [7.461, 5.685, 8.336], [9.013, 8.357, 5.784], [1.593, 8.544, 7.508], [6.394, 8.944, 11.049], [6.5, 4.325, 5.183], [5.609, 9.018, 9.608], [9.738, 1.012, 9.755], [5.953, 2.95, 5.785], [1.569, 7.926, 9.015], [5.969, 7.533, 11.764], [3.918, 0.04, 8.371], [9.8, 5.387, 9.979], [9.114, 4.725, 11.319], [4.243, 8.953, 8.759], [9.634, 3.344, 5.314], [9.035, 6.769, 5.986], [1.346, 0.962, 8.176], [1.907, 3.711, 11.571], [5.802, 2.368, 12.217], [6.416, 5.857, 5.605], [0.329, 8.49, 9.824], [2.049, 9.017, 6.025], [7.251, 1.649, 9.475], [10.226, 0.905, 8.207], [6.829, 6.369, 9.64], [4.352, 7.884, 7.477], [3.193, 3.701, 6.134], [1.508, 6.304, 8.888], [6.435, 6.101, 11.208], [0.735, 9.336, 5.168], [3.008, 8.374, 9.648], [5.343, 4.983, 11.596], [9.304, 1.963, 7.373], [6.558, 0.996, 12.694], [8.743, 6.346, 7.558], [9.842, 10.011, 7.48], [2.054, 5.213, 12.179], [4.4, 3.028, 5.221], [8.003, 8.929, 10.832], [3.531, 5.275, 6.615], [5.216, 3.228, 9.761], [10.435, 10.188, 12.277], [7.236, 1.981, 5.469], [2.794, 10.474, 6.133], [9.833, 9.723, 5.88], [7.792, 6.409, 5.03], [8.488, 1.678, 10.554], [8.044, 1.046, 11.976], [3.943, 6.858, 6.241], [8.833, 3.201, 10.95], [7.516, 4.09, 8.653], [10.374, 10.42, 15.201], [2.828, 7.73, 5.428], [3.059, 2.506, 7.256], [2.815, 0.906, 7.486], [5.895, 10.176, 11.98], [2.163, 2.8, 20.321], [8.524, 1.386, 16.654], [9.392, 6.738, 16.999], [0.133, 7.663, 14.737], [0.51, 5.625, 23.539], [8.074, 5.914, 14.842], [9.479, 4.069, 18.626], [0.733, 1.51, 19.695], [2.261, 8.289, 22.434], [7.509, 5.626, 23.539], [10.018, 4.848, 12.664], [2.238, 8.117, 20.304], [7.511, 6.878, 21.956], [9.396, 5.389, 20.203], [9.259, 8.289, 22.437], [0.527, 0.207, 18.066], [7.508, 4.154, 22.151], [5.756, 3.038, 22.441], [0.509, 9.404, 22.152], [9.258, 4.478, 23.966], [7.511, 0.373, 23.545], [7.507, 1.627, 21.964], [5.701, 2.828, 20.364], [0.509, 0.372, 23.546], [5.764, 9.726, 23.967], [2.259, 4.475, 23.969], [6.222, 9.195, 18.594], [6.27, 4.521, 16.502], [7.512, 9.406, 22.148], [5.933, 8.074, 20.345], [7.636, 6.592, 19.901], [0.497, 5.318, 18.309], [5.754, 1.67, 23.918], [5.782, 5.568, 20.128], [2.258, 6.918, 23.907], [0.513, 6.802, 19.842], [5.759, 6.92, 23.909], [4.008, 5.625, 23.537], [0.703, 0.932, 13.49], [4.006, 4.152, 22.149], [9.257, 9.724, 23.97], [9.261, 1.668, 23.918], [2.362, 9.341, 18.202], [0.881, 7.927, 18.152], [4.104, 6.848, 19.801], [2.257, 1.665, 23.92], [6.988, 2.596, 15.879], [5.757, 4.48, 23.963], [3.952, 1.683, 19.83], [7.65, 5.016, 18.565], [2.494, 7.754, 13.542], [2.257, 3.035, 22.444], [0.509, 6.877, 21.954], [4.01, 6.878, 21.954], [2.262, 9.723, 23.965], [4.161, 8.429, 18.468], [9.262, 6.918, 23.911], [5.436, 0.371, 19.574], [3.477, 0.204, 17.091], [0.509, 1.625, 21.962], [2.382, 5.631, 19.882], [6.911, 2.546, 18.135], [9.257, 3.037, 22.443], [2.451, 4.599, 18.158], [4.006, 1.626, 21.962], [5.762, 8.289, 22.435], [9.269, 7.911, 20.315], [4.012, 0.372, 23.545], [4.014, 9.405, 22.151], [9.258, 2.445, 20.039], [7.282, 1.442, 19.768], [0.509, 4.152, 22.152], [0.634, 5.284, 14.963], [7.718, 5.946, 16.59], [4.857, 0.264, 15.814], [4.32, 9.238, 14.794], [2.096, 8.628, 16.106], [2.433, 0.317, 19.701], [6.493, 0.858, 14.302], [0.616, 2.766, 18.085], [0.744, 6.971, 16.364], [7.858, 10.209, 19.164], [5.026, 2.138, 15.85], [8.895, 4.143, 16.616], [1.089, 2.55, 12.359], [0.978, 6.468, 13.258], [3.917, 3.063, 18.364], [4.25, 5.59, 18.176], [2.278, 5.89, 16.641], [2.298, 10.466, 14.056], [0.213, 2.435, 15.04], [6.229, 10.092, 16.794], [10.288, 1.153, 16.484], [5.698, 4.186, 18.541], [7.016, 7.383, 17.969], [9.545, 4.192, 14.599], [9.828, 8.475, 11.538], [3.413, 3.129, 11.571]]}, "structure_after_r2SCAN": {"cell_angstrom": [10.5, 10.5, 29.0], "elements": "O O O Si O Si O Si O O O Si Si O Si O Si O O Si O O O Si Si O O O Si Si O Si O Si O Si O Si O Si O O Si O Si O O O O Si O O O O O O O O O O Si O Si O Si O O O O O Si O O O O O Hf O Hf Hf Hf Hf O O O O Hf O O Hf O O Hf O O Hf O O Hf O O O Hf O O O O Hf O Hf Hf O O O Hf O Hf O Hf O Hf O O Hf O O O O O O O O O O Hf Hf O Hf O Hf O O Hf O O Nb Nb O O O O O Nb O O O O Sn O O O O O O Nb Sn O Sn Sn O", "tags": "00010110010111000001011011011100011010101001101101001010110000110101000111112111221121212222221222112111212122122211121211122221211211212212211211111111111111111111111111", "positions_angstrom": [[5.747, 2.725, 7.374], [1.735, 3.892, 5.406], [0.318, 4.396, 7.552], [6.432, 2.921, 8.798], [6.294, 5.914, 7.234], [5.096, 3.423, 11.354], [1.531, 3.824, 9.899], [0.259, 4.372, 5.925], [9.318, 0.576, 5.144], [7.993, 5.58, 11.797], [5.131, 6.697, 5.138], [3.241, 8.99, 14.448], [0.708, 4.95, 9.049], [8.354, 3.185, 14.161], [8.843, 1.992, 5.804], [10.344, 5.91, 5.522], [7.461, 5.685, 8.336], [9.013, 8.357, 5.784], [1.593, 8.544, 7.508], [6.372, 8.927, 10.998], [6.5, 4.325, 5.183], [5.553, 8.979, 9.606], [9.689, 0.847, 9.787], [5.953, 2.95, 5.785], [1.568, 7.931, 9.012], [6.116, 7.537, 11.785], [3.918, 0.04, 8.371], [9.893, 5.346, 9.938], [9.297, 4.778, 11.347], [4.211, 8.949, 8.742], [9.634, 3.344, 5.314], [9.035, 6.769, 5.986], [1.346, 0.962, 8.176], [2.086, 3.672, 11.469], [6.091, 2.362, 12.064], [6.416, 5.857, 5.605], [0.342, 8.474, 9.892], [2.049, 9.017, 6.025], [7.279, 1.69, 9.442], [10.226, 0.905, 8.207], [6.866, 6.351, 9.662], [4.352, 7.884, 7.477], [3.193, 3.701, 6.134], [1.539, 6.326, 8.867], [6.576, 6.087, 11.249], [0.735, 9.336, 5.168], [2.982, 8.4, 9.655], [5.486, 4.967, 11.654], [9.304, 1.963, 7.373], [6.709, 0.958, 12.635], [8.743, 6.346, 7.558], [9.842, 10.011, 7.48], [2.347, 5.232, 11.902], [4.4, 3.028, 5.221], [7.945, 8.914, 10.523], [3.531, 5.275, 6.615], [5.222, 3.284, 9.747], [10.682, 10.288, 12.345], [7.236, 1.981, 5.469], [2.794, 10.474, 6.133], [9.833, 9.723, 5.88], [7.792, 6.409, 5.03], [8.472, 1.802, 10.526], [8.21, 0.873, 11.83], [3.943, 6.858, 6.241], [8.964, 3.226, 10.956], [7.516, 4.09, 8.653], [10.962, 10.495, 15.222], [2.828, 7.73, 5.428], [3.059, 2.506, 7.256], [2.815, 0.906, 7.486], [5.98, 10.176, 11.932], [2.606, 3.106, 20.049], [8.942, 1.479, 16.48], [9.874, 6.853, 16.796], [0.628, 7.641, 14.426], [0.986, 5.923, 23.341], [8.548, 6.005, 14.665], [9.909, 4.276, 18.467], [1.184, 1.723, 19.579], [2.737, 8.587, 22.236], [7.985, 5.924, 23.341], [10.323, 4.94, 12.568], [2.687, 8.422, 20.07], [7.987, 7.176, 21.758], [9.837, 5.649, 20.018], [9.735, 8.587, 22.239], [0.865, 0.306, 18.088], [7.984, 4.452, 21.954], [6.233, 3.336, 22.243], [0.985, 9.702, 21.954], [9.734, 4.776, 23.768], [7.987, 0.671, 23.347], [7.983, 1.925, 21.766], [6.177, 3.115, 20.166], [0.986, 0.67, 23.348], [6.24, 10.024, 23.769], [2.736, 4.773, 23.771], [6.67, 9.472, 18.363], [6.731, 4.705, 16.348], [7.988, 9.704, 21.95], [6.416, 8.381, 20.12], [8.125, 6.9, 19.71], [1.004, 5.425, 18.194], [6.23, 1.968, 23.72], [6.284, 5.866, 19.961], [2.734, 7.216, 23.709], [0.962, 6.995, 19.679], [6.235, 7.218, 23.711], [4.484, 5.923, 23.339], [1.154, 0.973, 13.558], [4.482, 4.45, 21.951], [9.733, 10.022, 23.772], [9.737, 1.966, 23.72], [2.744, 9.531, 18.125], [1.317, 8.065, 17.958], [4.604, 7.141, 19.614], [2.733, 1.963, 23.722], [7.365, 2.724, 15.8], [6.233, 4.778, 23.765], [4.422, 1.932, 19.662], [8.123, 5.31, 18.37], [3.131, 7.733, 13.42], [2.733, 3.333, 22.246], [0.985, 7.175, 21.756], [4.486, 7.176, 21.756], [2.738, 10.021, 23.767], [4.606, 8.71, 18.255], [9.738, 7.216, 23.713], [5.906, 0.631, 19.439], [3.657, 0.476, 16.882], [0.985, 1.923, 21.764], [2.89, 5.926, 19.736], [7.445, 2.803, 17.998], [9.733, 3.335, 22.245], [2.991, 4.81, 18.092], [4.482, 1.924, 21.764], [6.238, 8.587, 22.237], [9.756, 8.182, 20.104], [4.488, 0.67, 23.347], [4.49, 9.703, 21.953], [9.71, 2.718, 19.907], [7.749, 1.664, 19.627], [0.985, 4.45, 21.954], [1.147, 5.225, 14.898], [8.145, 6.142, 16.404], [5.082, 0.547, 15.67], [4.793, 9.311, 14.798], [2.5, 8.706, 15.913], [2.908, 0.585, 19.543], [6.796, 0.874, 14.199], [0.901, 2.824, 17.865], [1.227, 7.078, 16.218], [8.31, 10.463, 18.929], [5.382, 2.396, 15.563], [9.318, 4.282, 16.469], [1.22, 2.581, 12.266], [1.689, 6.362, 13.328], [4.444, 3.287, 18.168], [4.742, 5.837, 18.028], [2.752, 6.053, 16.497], [2.79, 10.451, 13.792], [0.644, 2.492, 14.941], [6.504, 10.639, 16.718], [10.7, 1.278, 16.485], [6.2, 4.443, 18.428], [7.475, 7.675, 17.702], [9.956, 4.257, 14.514], [9.673, 9.538, 10.969], [3.579, 3.04, 11.628]]}, "run_times": ["melt and quench of 2 cells with the learned potential PET-MAD, 64 runs (170 atoms): 2,131 to 8,545 s each on 4 vCPUs (AMD EPYC, Intel Xeon).", "r²SCAN relaxation, 128 runs (170 atoms): 104 to 881 s each on 16 vCPUs (AMD EPYC, Intel Xeon).", "HSE06 single point, 3 runs (170 atoms): 659 to 1,040 s each on 16 vCPUs (AMD EPYC, Intel Xeon)."]}